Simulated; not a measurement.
{"formula": "KLi2MoF6", "space_group": "C2", "property": "relaxed structure and formation energy", "method": {"name": "r²SCAN+U (U = 2.7 eV on Mo)", "program": "dft", "known_error": "On oxides and halides with a U in our tests, it missed measured formation enthalpies by 0.03 eV per atom and volumes by 1% on average. Its competing phases and elements may have used any of our builds. Put on one zero, their energies agreed within 0.13 meV per atom in nine of ten, but about one magnetic run in fifty ended in another state."}, "notes": ["The hull is built from a list of measured and predicted phases of these elements, in the same method. Most of those were relaxed by a learned potential and then loosely by DFT, which in a few left the potential's cell as it was.", "The energies of the metals with a U, and of O₂, F₂ and Cl₂, each have a shift that is fitted to measured formation enthalpies.", "In our tests on fluorides of Cr and Co, the method favoured the metal's higher valence by about 0.2 eV per metal atom, which bears on the energy above the hull.", "A label such as F1 counts that element's sites, in the structure's order.", "The formation energy is relative to bcc K, bcc Li, Mo's fitted energy and F₂'s fitted energy.", "Our list of phases has no other structure of this formula, so none was compared.", "The gap in r²SCAN+U may be too narrow, but a U on Mo or W can also open a gap in a crystal that is really a metal.", "r²SCAN+U can choose the wrong magnetic order, or give one to a crystal that really has none."], "caution": "Some of these results are doubtful; see the notes after them.", "values": {"formation_energy_eV_per_atom": -3.005, "energy_above_hull_meV_per_atom": 32, "band_gap_eV": 4.49, "gap_is_direct": false, "least_direct_gap_eV": 4.59, "density_g_per_cm3": 2.95, "volume_Å3_per_atom": 14.82, "magnetic_order": "ferromagnetic", "kind_of_order_is_decided_in_this_method": false, "net_moment_μB_per_formula_unit": 3.0, "dimensions_of_bonding": 3, "is_polar": true, "nearest_neighbours_Å": {"Li–F": 1.79, "Mo–F": 2.06, "K–F": 2.65}, "neighbours": {"K": "10 F at 2.65 to 3.27 Å [4 more F at 3.81 to 3.84 Å]", "Li": "4 F at 1.79 to 1.88 Å [LiF₄, with angles of 88 to 118°]", "Mo": "6 F (5 at 2.06 and 1 at 2.08 Å) [MoF₆ octahedron]", "F1": "2 Li at 1.88 Å and 1 Mo at 2.06 Å", "F2": "2 Li at 1.86 Å (92° apart), 1 Mo at 2.08 Å and 2 K at 2.96 Å", "F3": "1 Li at 1.79 Å, 1 Mo at 2.06 Å and 2 K at 2.84 and 3.18 Å", "F4": "1 Li at 1.80 Å, 1 Mo at 2.06 Å and 1 K at 2.65 Å"}, "shortest_distances_of_other_pairs_Å": {"Li–Li": 2.69, "K–Li": 3.29, "Li–Mo": 3.63, "K–Mo": 3.73}, "lowest_mixture_of_other_formulas": [{"formula": "K2LiMoF6", "space_group": "Fm-3m", "share_of_atoms": 0.5, "formation_energy_eV_per_atom": -3.047, "structure_is_from": "the Materials Project"}, {"formula": "LiF", "space_group": "Fm-3m", "share_of_atoms": 0.3, "formation_energy_eV_per_atom": -3.182, "structure_is_from": "the Materials Project"}, {"formula": "MoF3", "space_group": "R-3c", "share_of_atoms": 0.2, "formation_energy_eV_per_atom": -2.795, "structure_is_from": "the Materials Project"}], "energy_above_that_mixture_meV_per_atom": 32}, "structure": {"cell": {"a": 9.486, "b": 6.754, "c": 5.901, "beta": 128.4}, "sites": [["K", "2a", 0, 0, 0], ["Li", "4c", 0.1806, 0.1623, 0.694], ["Mo", "2b", 0, 0.6631, 0.5], ["F", "2b", 0, 0.3575, 0.5], ["F", "2b", 0, 0.9715, 0.5], ["F", "4c", 0.1699, 0.6782, 0.3941], ["F", "4c", 0.2227, 0.6695, 0.9297]], "relaxed_in": "r²SCAN+U (U = 2.7 eV on Mo)", "before_relaxation": {"source": "a calculated one from the Alexandria database", "space_group": "P1", "cell": {"a": 5.876, "b": 5.881, "c": 5.945, "alpha": 110.89, "beta": 98.77, "gamma": 118.56}, "sites": [["K", "1a", 0, 0, 0], ["Li", "1a", 0.3151, 0.5154, 0.8286], ["Li", "1a", 0.6856, 0.5089, 0.1938], ["Mo", "1a", 0.5006, 0.0124, 0.5112], ["F", "1a", 0.0669, 0.7434, 0.2853], ["F", "1a", 0.4429, 0.2666, 0.8232], ["F", "1a", 0.4682, 0.7505, 0.6843], ["F", "1a", 0.5326, 0.2759, 0.3398], ["F", "1a", 0.5587, 0.7587, 0.1993], ["F", "1a", 0.9342, 0.2827, 0.7388]]}}, "notes_on_the_results": {"notes": ["DFT reaches this structure both by itself and after a learned potential has taken the relaxation's first steps. No distortion of lower symmetry was looked for, except any that an order of spins or orbitals brings, so the crystal may be unstable against one.", "The lowest orders that were compared lie within 1 meV per magnetic atom of each other, so in this method the crystal would order only below about 10 K, if at all, unless other pairs of spins couple more strongly.", "The crystal's relaxation began in space group P1 with 10 atoms in the primitive cell, and ended within 0.03 Å of the higher symmetry of space group C2.", "Through its 4 F, Li shares an edge with 1 Li, and corners with 4 Mo. Through its 6 F, Mo shares corners with 8 Li. That count leaves out K.", "The magnetic order is undecided, since the lowest states are too close to rank with confidence.", "Occupations of the d shells' natural orbitals, out of 1 for each spin, with U = 2.7 eV on Mo: Mo, majority 0.98 × 3, 0.23, 0.22 and minority 0.20, 0.19, 0.09 × 3.", "The band gap is indirect, from the zone-boundary point k = (0.5, 0.5, −0.5) to Γ. Both edges of the gap belong to the majority spin. The least direct gap within one spin lies at Γ. Here k is in the reciprocal axes of the conventional cell."]}, "run_times": {"relaxation_and_ground_state": ["The learned potential PET-MAD, first guess at the structure, which DFT may not use (10 atoms): 13 s on 4 vCPUs (AMD EPYC).", "r²SCAN+U single point, 4 runs (10 atoms, 4×4×4 k-mesh): from 15 s (light settings) to 28 s (spin-polarised) on 4 vCPUs (Intel Xeon), summing to 87 s.", "r²SCAN+U single point, 17 runs (spin-polarised): from 8 s (10 atoms, 150 k-points, light settings) to 80 s (20 atoms, 168 k-points) on 16 vCPUs, summing to 5.3 min.", "r²SCAN+U relaxation, 7 runs (spin-polarised): from 14 s (10 atoms, 4×4×4 k-mesh, 2 steps) to 50 s (20 atoms, 32 k-points, 12 steps) on 16 vCPUs, summing to 3.5 min.", "r²SCAN+U single point with band energies, 2 runs (10 atoms, 7×7×7 k-mesh, spin-polarised): 26 s (bands at 45 k-points) and 89 s (bands at 230 k-points) on 16 vCPUs (Intel Xeon).", "Together these used 2.9 vCPU-hours."]}}